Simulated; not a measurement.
{"formula": "La2RuAl3", "space_group": "P6_3/mmc", "property": "Mössbauer parameters", "of": {"nucleus": "99Ru"}, "method": {"name": "r²SCAN", "program": "dft", "known_error": "In our tests its isomer shifts missed 11 measured ones by 0.06 mm/s on average, of a range of 1.9."}, "notes": ["The parameters are for atoms at rest. Velocities are for the γ ray of 89.4 keV. The coupling is eQVzz, for the excited level's tabulated quadrupole moment Q of +231 mb (Stone, IAEA, INDC(NDS)-0833, 2021).", "The isomer shift is against Ru metal, from the density at the nucleus by a straight line that is fitted to the measured shifts of 11 sites. Four of those are complex ions, which we calculated in salts of our own choice. We haven't compared this nucleus's calculated couplings with measured ones."], "values": {"sites": {"Ru": {"isomer_shift_mm_per_s": -0.3, "quadrupole_coupling_mm_per_s": 0.22, "Vzz_1e21_V_per_m2": 2.84, "asymmetry": 0, "Vzz_axis": "along c"}}}, "structure": {"cell": {"a": 5.721, "c": 8.956}, "sites": [["La", "4f", "1/3", "2/3", 0.0485], ["Ru", "2a", 0, 0, 0], ["Al", "6h", 0.8441, 0.6882, 0.25]], "relaxed_in": "r²SCAN", "starting_structure": "a calculated one from the Alexandria database"}, "ground_state": {"method": "r²SCAN", "program": "dft", "energy_above_hull_meV_per_atom": 0, "magnetic_order": "none"}, "notes_on_the_results": {"notes": ["By Löwdin's projections, Ru's d orbitals hold 7.45 electrons, and dxy + dx²−y² − (dxz + dyz)/2 − dz² is +0.19, with z along the axis of Vzz. These counts move charge from anions to cations, so they compare only between sites with like neighbours, and to about 0.03 electron. A positive imbalance makes Vzz more positive, but uneven p orbitals, which aren't counted, often outweigh it."]}, "run_times": {"this_property": ["r²SCAN single point with electric field gradients (12 atoms, 847 k-points): 8 s on 16 vCPUs (AMD EPYC).", "r²SCAN single point with electric field gradients (12 atoms, 486 k-points): 17 s on 4 vCPUs (AMD EPYC).", "r²SCAN single point (12 atoms, 486 k-points): 24 s on 4 vCPUs (AMD EPYC).", "Together these used 4.9 vCPU-minutes."]}}